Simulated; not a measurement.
{"formula": "Y2Co3", "space_group": "Cmce", "property": "relaxed structure and formation energy", "method": {"name": "r²SCAN", "program": "dft", "known_error": "On magnetic metals in our tests, it missed measured formation enthalpies by 0.08 eV per atom and volumes by 2% on average. Its competing phases and elements may have used any of our builds. Put on one zero, their energies agreed within 0.13 meV per atom in nine of ten, but about one magnetic run in fifty ended in another state."}, "notes": ["A learned potential took the relaxation's first steps, and DFT finished it. No distortion of lower symmetry was looked for, except any that an order of spins or orbitals brings, so the crystal may be unstable against one.", "The hull is built from a list of measured and predicted phases of these elements, in the same method. Most of those were relaxed by a learned potential and then loosely by DFT, which in a few left the potential's cell as it was.", "In our tests the cohesive energies of 22 transition metals missed by 0.4 eV per atom on average, and a compound carries its elements' errors in proportion.", "The states at the Fermi level are averaged over about 0.1 eV.", "A label such as Co1 counts that element's sites, in the structure's order.", "The formation energy is relative to hcp Y (ferromagnetic in r²SCAN, unlike the real metal; the moments lower that metal by about 40 meV per Y atom) and ferromagnetic fcc Co (lower in r²SCAN than its usual form).", "r²SCAN puts the magnetic metals Cr, Fe and Co too low in energy beside many of their compounds, so one that has been made can seem unstable, most of all where that element is among its competing phases. In our tests, the formation energies of CoSb, Co₂P, Zr₂Co, HfCo₂, FeGe, FeSi and Cr₃Si lay about 0.1 to 0.2 eV per atom above measured ones, but those of Pt's alloys with Cr or Fe (CrPt₃, FePt, FePt₃ and Fe₃Pt) lay about as far below.", "r²SCAN can give a metal moments that are too large, or that the real one lacks, and can choose the wrong order."], "structure": {"cell": {"a": 5.863, "b": 9.148, "c": 6.74}, "sites": [["Y", "8f", 0, 0.1725, 0.4066], ["Co", "4a", 0, 0, 0], ["Co", "8e", 0.25, 0.4311, 0.25]], "relaxed_in": "r²SCAN", "before_relaxation": {"source": "a calculated one, made by putting other elements into a structure from the Materials Project or the Crystallography Open Database and relaxing it with the learned potential PET-OMat", "space_group": "Cmce", "cell": {"a": 5.365, "b": 9.412, "c": 6.971}, "sites": [["Y", "8f", 0, 0.1631, 0.4027], ["Co", "4a", 0, 0, 0], ["Co", "8e", 0.25, 0.4163, 0.25]]}}, "values": {"formation_energy_eV_per_atom": -0.113, "energy_above_hull_meV_per_atom": 13, "cohesive_energy_eV_per_atom": 4.6, "band_gap_eV": 0.0, "states_at_fermi_level_per_eV_per_atom": 0.68, "unenhanced_sommerfeld_coefficient_mJ_per_K2_per_mol_of_atoms": 1.6, "density_g_per_cm3": 6.52, "volume_Å3_per_atom": 18.07, "magnetic_order": "antiferromagnetic", "kind_of_order_is_decided_in_this_method": true, "net_moment_μB_per_formula_unit": 0.0, "dimensions_of_bonding": 3, "is_polar": false, "nearest_neighbours_Å": {"Co–Co": 2.32, "Y–Co": 2.85}, "neighbours": {"Y": "10 Co at 2.85 to 3.39 Å and 7 Y at 3.40 to 3.66 Å", "Co1": "4 Co at 2.32 Å and 4 Y (2 at 3.06 and 2 at 3.16 Å)", "Co2": "4 Co (2 at 2.32 and 2 at 2.93 Å, the nearest two 148° apart) and 6 Y (2 at 2.85, 2 at 2.90 and 2 at 2.98 Å)"}, "lowest_mixture_of_other_formulas": [{"formula": "YCo", "space_group": "R-3m", "share_of_atoms": 0.56, "formation_energy_eV_per_atom": -0.116, "structure_is_from": "the Materials Project"}, {"formula": "Y3Co8", "space_group": "Im-3m", "share_of_atoms": 0.44, "formation_energy_eV_per_atom": -0.14, "structure_is_by_analogy": true}], "energy_above_that_mixture_meV_per_atom": 13}, "notes_on_the_results": {"notes": ["Another structure of this formula, one built by analogy with a form of Nd₂Co₃, in space group Cmce too, with much the same sites, lies 7 meV per atom above the crystal."]}, "run_times": {"relaxation_and_ground_state": ["r²SCAN single point, 11 runs (10 atoms): from 13 s (240 k-points, light settings) to 62 s (240 k-points, spin-polarised, light settings) on 4 vCPUs (AMD EPYC), summing to 5.8 min.", "r²SCAN single point, 20 runs (spin-polarised): from 9 s (20 atoms, 120 k-points, light settings) to 37 s (10 atoms, 240 k-points, light settings) on 16 vCPUs (AMD EPYC), summing to 6.4 min.", "r²SCAN relaxation, 6 runs (spin-polarised): from 19 s (20 atoms, 120 k-points, 2 steps) to 75 s (20 atoms, 120 k-points, 9 steps) on 16 vCPUs (AMD EPYC), summing to 4.0 min.", "r²SCAN single point (10 atoms, 240 k-points, spin-polarised, light settings): 4.2 min on 16 vCPUs (AMD EPYC).", "r²SCAN single point with band energies (20 atoms, 240 k-points, bands at 138 k-points, spin-polarised): 66 s on 16 vCPUs (AMD EPYC).", "Together these used 4.6 vCPU-hours."]}}